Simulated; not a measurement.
{"formula": "Li2NbO3", "space_group": "C2/m", "property": "band gap", "method": {"name": "HSE06, without phonons or spin–orbit coupling, but for the values that name the coupling", "program": "dft", "known_error": "In our tests on 150 semiconductors to which it gave 1 to 4 eV, HSE06 missed the measured gap by 0.3 eV on average, and was up to about 1 eV too narrow in ionic ones."}, "notes": ["HSE06's band edges were sought on its k-mesh, at points where the ground state's bands lie at or near their edges, and where its own levels pointed to a narrower gap. So a place that symmetry doesn't fix is usually taken from those bands, and is only rough.", "Coordinates of k are in the reciprocal axes of the conventional cell."], "structure": {"cell": {"a": 5.215, "b": 8.829, "c": 5.223, "beta": 107.83}, "sites": [["Li", "2a", 0, 0, 0], ["Li", "2d", 0, 0.5, 0.5], ["Li", "4g", 0, 0.3435, 0], ["Nb", "4h", 0, 0.1494, 0.5], ["O", "4i", 0.2538, 0, 0.7631], ["O", "8j", 0.237, 0.1733, 0.2733]], "relaxed_in": "r²SCAN", "starting_structure": "a calculated one from the Open Quantum Materials Database"}, "values": {"band_gap_eV": 1.64, "gap_type": "indirect", "valence_top_at": "zone-boundary point k = (0, 0, 0.5)", "conduction_bottom_at": "zone-boundary point k = (0.5, 0.5, −0.5)", "least_direct_gap_eV": 2.12, "least_direct_gap_at": "near k = (0.37, 0.43, −0.6)", "band_gap_with_spin_orbit_eV": 1.64}, "ground_state": {"method": "r²SCAN", "program": "dft", "energy_above_hull_meV_per_atom": 76, "band_gap_eV": 0.77, "magnetic_order": "none"}, "notes_on_the_results": {"notes": ["Spin–orbit coupling doesn't change the gap in r²SCAN on this structure, and so is taken not to change HSE06's."]}, "run_times": {"this_property": ["HSE06 single point with band energies (12 atoms, 135 k-points, bands at 5 k-points): 23 s on 16 vCPUs (AMD EPYC).", "r²SCAN+SOC single point with band energies (12 atoms, 135 k-points, with a search for the band edges over many further k-points): 11 s on 16 vCPUs (AMD EPYC).", "Together these used 9.1 vCPU-minutes.", "Of these, the runs added for a study of the band edges with spin–orbit coupling (methods run: r²SCAN+SOC) used 2.9 vCPU-minutes.", "A calculation may also rest on runs that weren't added for it."]}}